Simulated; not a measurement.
{"formula": "CaLa3Co2O8", "space_group": "Cm", "property": "Bader charges", "method": {"name": "r²SCAN+U (U = 2.3 eV on Co), with Bader's analysis of the density", "program": "our DFT code", "known_error": "In our tests on over 100 crystals, our DFT code's and VASP's mean charges of an element differed by 0.01 e in the median, and by about 0.3 e at most, in perchlorates, where our DFT code's match a calculation with all the electrons."}, "notes": ["Sites are numbered by element in the order of the structure's list, and are given only where an element's atoms differ by 0.05 e or more.", "A Bader charge is not an oxidation state: in a salt it's usually smaller, and in an alloy it also counts how the atoms share the space.", "Our own script averages the atoms' charges, and gives any maximum of the density on a bond between two like atoms of a non-metal or metalloid to those atoms.", "The remaining notes are on the crystal's structure and ground state.", "In our tests on oxides, the gap in r²SCAN with a U missed measured ones by 0.5 eV on average, and was about as often too wide as too narrow.", "r²SCAN+U can choose the wrong magnetic order, or give one to a crystal that really has none.", "With a U, an order of the d orbitals can distort a crystal far more than it really does."], "structure": {"cell": {"a": 12.599, "b": 5.347, "c": 5.493, "beta": 90.51}, "sites": [["Ca", "2a", 0, 0, 0], ["La", "2a", 0.2161, 0, 0.4985], ["La", "2a", 0.4979, 0, 0.4685], ["La", "2a", 0.7189, 0, 0.975], ["Co", "2a", 0.3629, 0, 0.9847], ["Co", "2a", 0.8639, 0, 0.4853], ["O", "2a", 0.0363, 0, 0.4276], ["O", "2a", 0.1846, 0, 0.9358], ["O", "2a", 0.5344, 0, 0.029], ["O", "2a", 0.6807, 0, 0.5301], ["O", "4b", 0.3464, 0.2541, 0.2421], ["O", "4b", 0.372, 0.2561, 0.7305]], "relaxed_in": "r²SCAN+U (U = 2.3 eV on Co)", "starting_structure": "a calculated one from the Materials Project"}, "values": {"mean_charges_e": {"Ca": 1.59, "La": 2.1, "Co": 1.44, "O": -1.35}, "charges_of_unlike_sites_e": {"Co1": 1.4, "Co2": 1.49, "O1": -1.4, "O2": -1.41, "O3": -1.4, "O4": -1.39, "O5": -1.3, "O6": -1.3}, "mean_basin_volumes_Å3": {"Ca": 12.2, "La": 17.9, "Co": 7.8, "O": 12.9}}, "ground_state": {"method": "r²SCAN+U", "program": "our DFT code", "energy_above_hull_meV_per_atom": 11, "magnetic_order": "antiferromagnetic"}, "notes_on_the_results": {"notes": ["The remaining notes are on the crystal's structure and ground state.", "The crystal's relaxation began in space group Amm2 with 14 atoms in the primitive cell, and didn't keep that symmetry."]}, "run_times": {"this_property": ["Our DFT code, r²SCAN+U single point with Bader charges (28 atoms, 100 k-points, spin-polarised): 86 s on 16 vCPUs (AMD EPYC)."]}}